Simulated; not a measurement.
{"formula": "Cu2CdGeSe4", "space_group": "Pc", "property": "Seebeck coefficient against doping and temperature", "of": {"carriers": "electrons"}, "method": {"name": "Boltzmann equation at a constant relaxation time, on HSE06's bands with spin–orbit coupling, as our own script fitted them to its levels and r²SCAN's", "program": "The DFT code and BoltzTraP2 26.3.1", "known_error": "In our tests on 16 doped crystals with gaps under 1 eV in r²SCAN, it missed 66 measured coefficients by 20 μV/K in the median, and nine in ten by under 70."}, "notes": ["BoltzTraP2 interpolated the bands from 134 k-points that symmetry leaves distinct, and misses further points near the edges by about 2 meV.", "Each mass is that of one parabolic band with as many electrons and the same conductivity or Seebeck coefficient. Those are of the electrons alone, and count the undoped crystal's own among them.", "The values without an axis are for grains of all orientations side by side. In so low a symmetry the axes are the conductivity's principal ones, which are found anew at each doping and temperature.", "While one sign of carrier conducts, the coefficient depends on how the relaxation time changes with energy, and not on its length. The second set of values has scattering in proportion to the density of states, which in doped crystals missed measurements by more, nearly always falling short, and sometimes had the wrong sign.", "Doping only moves the Fermi level in the static crystal's bands, which is crude at 10²¹ per cm³. Phonon drag and polarons are left out, and whether the crystal can be so doped or so heated isn't calculated.", "The remaining notes are on the crystal's structure and ground state.", "r²SCAN puts Cu's and Ag's filled d levels too high, so such a compound's gap is typically 0.6 to 1.1 eV too narrow, and can close."], "caution": "Some of these results are doubtful; see the notes after them.", "values": {"net_doping_per_cm3": [1e+18, 1e+19, 1e+20, 1e+21], "seebeck_coefficient_microvolt_per_K": {"300 K": [-212, -72, -31, null], "600 K": [-304, -135, -69, null], "900 K": [-370, -196, -110, null]}, "seebeck_coefficient_with_scattering_by_density_of_states_microvolt_per_K": {"300 K": [-159, -34, 36, null], "600 K": [-240, -76, 30, null], "900 K": [-295, -116, 12, null]}, "seebeck_coefficient_by_axis_microvolt_per_K": {"best conducting": {"300 K": [-212, -73, -39, null], "600 K": [-306, -137, -89, null], "900 K": [-378, -207, -142, null]}, "second": {"300 K": [-211, -72, -26, null], "600 K": [-304, -135, -57, null], "900 K": [-368, -192, -92, null]}, "third": {"300 K": [-211, -71, -27, null], "600 K": [-302, -132, -53, null], "900 K": [-364, -187, -81, null]}}, "conductivity_over_relaxation_time_1e18_per_ohm_m_s": {"300 K": [0.24, 2.0, 11, null], "600 K": [0.21, 1.9, 11, null], "900 K": [0.18, 1.6, 9.3, null]}, "conductivity_over_relaxation_time_by_axis_1e18_per_ohm_m_s": {"best conducting": {"300 K": [0.26, 2.2, 13, null], "600 K": [0.23, 2.0, 13, null], "900 K": [0.2, 1.8, 12, null]}, "second": {"300 K": [0.24, 2.0, 11, null], "600 K": [0.21, 1.9, 10, null], "900 K": [0.18, 1.6, 8.8, null]}, "third": {"300 K": [0.23, 1.9, 9.8, null], "600 K": [0.2, 1.7, 8.9, null], "900 K": [0.16, 1.5, 7.5, null]}}, "undoped_seebeck_coefficient_microvolt_per_K": {"600 K": -549, "900 K": -372}, "undoped_seebeck_coefficient_with_scattering_by_density_of_states_microvolt_per_K": {"600 K": -720, "900 K": -477}, "undoped_seebeck_coefficient_by_axis_microvolt_per_K": {"best conducting": {"600 K": -479, "900 K": -351}, "second": {"600 K": -606, "900 K": -395}, "third": {"600 K": -574, "900 K": -373}}, "undoped_conductivity_over_relaxation_time_1e18_per_ohm_m_s": {"600 K": 0.00075, "900 K": 0.022}, "undoped_conductivity_over_relaxation_time_by_axis_1e18_per_ohm_m_s": {"best conducting": {"600 K": 0.00085, "900 K": 0.025}, "second": {"600 K": 0.00072, "900 K": 0.022}, "third": {"600 K": 0.00069, "900 K": 0.02}}, "undoped_carriers_of_each_sign_per_cm3": {"600 K": 3000000000000000.0, "900 K": 1.1e+17}, "fermi_level_above_the_conduction_band_bottom_eV": {"300 K": [0.01, 0.14, 0.46, null], "600 K": [-0.05, 0.12, 0.42, null], "900 K": [-0.13, 0.07, 0.36, null]}, "conductivity_mass_in_electron_masses": {"300 K": [0.12, 0.14, 0.25, null], "600 K": [0.13, 0.15, 0.26, null], "900 K": [0.16, 0.18, 0.3, null]}, "seebeck_mass_in_electron_masses": {"300 K": [0.11, 0.12, 0.23, null], "600 K": [0.11, 0.12, 0.25, null], "900 K": [0.13, 0.14, 0.29, null]}, "highest_power_factor_over_relaxation_time_1e10_W_per_m_K2_s": {"300 K": 1.7, "600 K": 8.1, "900 K": 19}, "doping_at_that_power_factor_per_cm3": {"300 K": 1e+20, "600 K": 2e+20, "900 K": 3e+20}, "seebeck_coefficient_at_that_power_factor_microvolt_per_K": {"300 K": -36, "600 K": -74, "900 K": -105}, "with_a_coefficient_of_at_least_100_microvolt_per_K": {"highest_power_factor_over_relaxation_time_1e10_W_per_m_K2_s": {"300 K": 1.2, "600 K": 3.4}, "doping_at_that_power_factor_per_cm3": {"300 K": 3e+18, "600 K": 1e+19}, "seebeck_coefficient_at_that_power_factor_microvolt_per_K": {"300 K": -133, "600 K": -130}}, "gap_of_these_bands_eV": 0.85}, "structure": {"cell": {"a": 6.636, "b": 6.988, "c": 10.376, "beta": 129.68}, "sites": [["Cu", "2a", 0, 0.1574, 0], ["Cu", "2a", 0.2585, 0.324, 0.7512], ["Cd", "2a", 0.7529, 0.3286, 0.245], ["Ge", "2a", 0.5, 0.1695, 0.4981], ["Se", "2a", 0.1561, 0.3433, 0.2482], ["Se", "2a", 0.3455, 0.1467, 0.9813], ["Se", "2a", 0.6188, 0.314, 0.7494], ["Se", "2a", 0.8792, 0.1614, 0.5159]], "relaxed_in": "r²SCAN", "starting_structure": "a calculated one from the Materials Project"}, "ground_state": {"method": "r²SCAN", "program": "dft", "energy_above_hull_meV_per_atom": 15, "magnetic_order": "none"}, "notes_on_the_results": {"notes": ["The bands are r²SCAN's, corrected by a fit to HSE06's own levels at 48 k-points. Near the edges the fit misses a point that is left out of it by about 8 meV, on average.", "The bands have a gap of 0.85 eV, against a gap of 0.16 eV in r²SCAN with spin–orbit coupling. HSE06 was made self-consistent on a thin k-mesh, which can widen a narrow gap by about 0.05 eV.", "Within 0.3 eV of their bottom, the conduction bands have minima at Γ (one valley). Near the valence band's top the fit misses one of HSE06's own levels by 30 meV.", "The undoped values hang on the gap, and the coefficient above all on the assumption that electrons and holes have the same relaxation time. At 600 K they hold only for a perfect crystal, since a real one's defects can outnumber so few carriers. At 300 K the gap is too wide for the sums to give them.", "A null Seebeck coefficient at one doping is where the Fermi level would lie over 0.5 eV beyond the gap, which wasn't calculated.", "The highest power factor is sought among the dopings of 10¹⁷ to 10²¹ per cm³ that give the coefficient the carriers' own sign, and leave the Fermi level within 0.5 eV of the gap. At 300, 600 and 900 K it is still rising at one of those limits. At 300 and 600 K its coefficient is under 100 μV/K in size, so the carriers' own conduction of heat would leave a poor thermoelectric.", "The remaining notes are on the crystal's structure and ground state.", "Another structure of this formula, one from the Materials Project in space group I-42m, lies 12 meV per atom below the crystal."]}, "run_times": {"this_property": ["r²SCAN+SOC single point with band energies, 9 runs (16 atoms, 54 k-points): from 25 s (bands at 9 k-points) to 2.7 min (bands at 12 k-points) on 16 vCPUs, summing to 12 min.", "Gaussian-process model of a hybrid's correction to the bands, 4 runs: 1 to 4 s each on 4 vCPUs (Intel Xeon), summing to 8 s.", "HSE06+SOC single point with band energies, 7 runs (16 atoms, 12 k-points, bands at 6 k-points, light settings): 2.9 to 4.3 min each on 32 vCPUs (Intel Xeon), summing to 25 min.", "BoltzTraP2, band interpolation and Boltzmann transport (16 atoms, 16 bands, 134 irreducible k-points): 18 s on 4 vCPUs (Intel Xeon).", "BoltzTraP2, band interpolation and search for valleys (16 atoms, 16 bands, 134 irreducible k-points): 12 s on 4 vCPUs (Intel Xeon).", "Together these used 16 vCPU-hours."]}}